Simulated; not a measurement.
{"formula": "InSe2", "space_group": "C2/m", "property": "quasiparticle band gap", "method": {"name": "G₀W₀ from r²SCAN, without phonons or spin–orbit coupling, but for the values that name the coupling", "program": "dft", "known_error": "In our tests on 16 semiconductors with heavy atoms, none an oxide, G₀W₀ from r²SCAN missed the measured band gap by 0.2 eV on average without spin–orbit coupling, and by 0.13 with it."}, "notes": ["For the gap with spin–orbit coupling, each band edge is moved as the coupling moves it in r²SCAN.", "The DFT code gives the quasiparticle levels, and our own scripts extrapolate them in plane waves and k-points and interpolate them onto a denser mesh of k-points.", "Coordinates of k are in the reciprocal axes of the conventional cell."], "values": {"band_gap_eV": 1.02, "gap_type": "indirect", "valence_top_at": "zone-boundary point k = (1, 0, 0)", "conduction_bottom_at": "zone-boundary point k = (0, 0, 0.5)", "least_direct_gap_eV": 1.37, "least_direct_gap_at": "zone-boundary point k = (1, 0, 0)", "numerical_error_eV": 0.06, "quasiparticle_weight_at_valence_top": 0.75, "quasiparticle_weight_at_conduction_bottom": 0.78, "gap_between_the_same_states_in_r²SCAN_eV": 0.51, "gap_between_the_same_states_with_bare_exchange_eV": 5.5, "band_gap_with_spin_orbit_eV": 1.02, "least_direct_gap_with_spin_orbit_eV": 1.37}, "structure": {"cell": {"a": 7.285, "b": 3.909, "c": 11.072, "beta": 96.51}, "sites": [["In", "4i", 0.0213, 0, 0.2512], ["Se", "4i", 0.3174, 0, 0.866], ["Se", "4i", 0.4055, 0, 0.4062]], "relaxed_in": "r²SCAN+rVV10", "starting_structure": "a calculated one from the Alexandria database"}, "ground_state": {"method": "r²SCAN+rVV10", "program": "dft", "energy_above_hull_meV_per_atom": 49, "band_gap_eV": 0.49, "magnetic_order": "none"}, "notes_on_the_results": {"notes": ["G₀W₀ starts from r²SCAN without rVV10, whose gap on this structure is 0.51 eV.", "On 98 k-points, with the screening and the empty bands cut off at 100 eV, G₀W₀'s gap is an unconverged 0.96 eV. Extrapolating the mesh, from 50 and 98 points, changes that by 0.00 eV. Extrapolating the basis, by runs with harder PAW files and cutoffs of up to 260 eV on a coarser mesh, and by a remainder that is fitted to higher cutoffs in small cells, changes it by +0.05 eV. An edge lies between the mesh's points, where the correction is interpolated. The numerical error is about ±0.06 eV, mostly from the basis.", "Spin–orbit coupling changes r²SCAN's gap by under 0.02 eV."]}, "run_times": {"this_property": ["G₀W₀@r²SCAN quasiparticle energies with their ground state, 2 runs (6 atoms, 401 bands, 100 eV screening cutoff): 15 s (50 k-points) and 17 s (98 k-points) on 16 vCPUs.", "G₀W₀@r²SCAN quasiparticle energies with their ground state, 4 runs (6 atoms, 4 k-points): from 5 s (401 bands, 100 eV screening cutoff) to 27 s (1,544 bands, 260 eV screening cutoff) on 4 vCPUs (AMD EPYC), summing to 54 s.", "r²SCAN+rVV10 single point with band energies (6 atoms, 192 k-points, bands at 46 k-points): 14 s on 4 vCPUs (Intel Xeon 6975P-C).", "r²SCAN single point, 2 runs (6 atoms): 4 s (60 k-points) and 12 s (288 k-points) on 4 vCPUs (AMD EPYC).", "r²SCAN single point with band energies (6 atoms, 192 k-points, bands at 234 k-points): 9 s on 16 vCPUs (AMD EPYC).", "r²SCAN single point with band energies, 2 runs (6 atoms, 192 k-points): 9 s (bands at 33 k-points) and 12 s (bands at 22 k-points) on 4 vCPUs (AMD EPYC).", "r²SCAN+SOC single point with band energies (6 atoms, 98 k-points, with a search for the band edges over many further k-points): 15 s on 4 vCPUs (AMD EPYC 9R45).", "Together these used 19 vCPU-minutes."]}}